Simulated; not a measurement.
{"formula": "Cs3Zr2I9", "space_group": "P6_3/mmc", "property": "infrared spectrum", "method": {"name": "r²SCAN+rVV10, from the harmonic vibrations at Γ and the Born charges, with the response to a field in r²SCAN", "program": "dft", "known_error": "In our tests of r²SCAN on 200 measured infrared and Raman lines of 41 crystals, half of the frequencies were within 1.6% and nine in ten within 7%, soft ones worst, but no intensity was compared with a measurement."}, "notes": ["By symmetry, the optical modes are 5A1g + 6E1g + 8E2g, seen in Raman spectra alone; 5A2u + 7E1u, seen in infrared spectra alone; and A1u + 2A2g + 6B1g + 2B1u + B2g + 5B2u + 6E2u, seen in neither.", "Only a few kinds of bond are examined in naming a mode's motion, so it may also stretch others.", "The lines are at their harmonic, transverse frequencies. Stability away from Γ wasn't calculated. Intensities are areas, averaged over directions and for a mole of the formula as it's written. A relative one has the largest as 100, and is null where symmetry forbids the line. Brackets give the direction of the field that is absorbed. Only the main shares of the kinetic energy are given.", "The values leave out spin–orbit coupling."], "caution": "Some of these results are doubtful; see the notes after them.", "values": {"infrared_active_lines": 12, "strongest_line_cm-1": 183, "its_intensity_km_per_mol": 531, "total_intensity_km_per_mol": 1080, "highest_polar_longitudinal_frequency_cm-1": 197, "lines": [{"frequency_cm-1": 10, "symmetry": "A2g", "relative_intensity": null, "raman_active": false, "kinetic_energy": "I 100%", "motion": "turns Zr₂I₉ groups"}, {"frequency_cm-1": 16, "symmetry": "E2u", "relative_intensity": null, "raman_active": false, "kinetic_energy": "I 66%, Cs 30%", "motion": "turns Zr₂I₉ groups"}, {"frequency_cm-1": 18, "symmetry": "E2g", "relative_intensity": null, "raman_active": true, "kinetic_energy": "I 72%", "motion": "shifts Zr₂I₉ groups"}, {"frequency_cm-1": 21, "symmetry": "B1u", "relative_intensity": null, "raman_active": false, "kinetic_energy": "I 100%", "motion": "turns Zr₂I₉ groups"}, {"frequency_cm-1": 24, "symmetry": "E1g", "relative_intensity": null, "raman_active": true, "kinetic_energy": "I 95%", "motion": "turns Zr₂I₉ groups"}, {"frequency_cm-1": 31, "symmetry": "B1g", "relative_intensity": null, "raman_active": false, "kinetic_energy": "I 62%, Cs 28%", "motion": "shifts Zr₂I₉ groups"}, {"frequency_cm-1": 32, "symmetry": "B2g", "relative_intensity": null, "raman_active": false, "kinetic_energy": "I 100%", "motion": "bends Zr₂I₉ groups"}, {"frequency_cm-1": 33, "symmetry": "E1u (⊥ c)", "relative_intensity": 7, "raman_active": false, "kinetic_energy": "Cs 52%, I 47%"}, {"frequency_cm-1": 34, "symmetry": "E2g", "relative_intensity": null, "raman_active": true, "kinetic_energy": "Cs 56%, I 44%"}, {"frequency_cm-1": 36, "symmetry": "E1g", "relative_intensity": null, "raman_active": true, "kinetic_energy": "Cs 94%"}, {"frequency_cm-1": 38, "symmetry": "A1u", "relative_intensity": null, "raman_active": false, "kinetic_energy": "I 100%", "motion": "bends Zr₂I₉ groups"}, {"frequency_cm-1": 41, "symmetry": "E2g", "relative_intensity": null, "raman_active": true, "kinetic_energy": "I 60%, Cs 40%", "motion": "bends Zr₂I₉ groups"}, {"frequency_cm-1": 41, "symmetry": "E2u", "relative_intensity": null, "raman_active": false, "kinetic_energy": "Cs 68%, I 29%"}, {"frequency_cm-1": 43, "symmetry": "E1u (⊥ c)", "relative_intensity": 3, "raman_active": false, "kinetic_energy": "Cs 72%, I 28%"}, {"frequency_cm-1": 44, "symmetry": "B2u", "relative_intensity": null, "raman_active": false, "kinetic_energy": "Cs 73%, I 27%"}, {"frequency_cm-1": 44, "symmetry": "A1g", "relative_intensity": null, "raman_active": true, "kinetic_energy": "Cs 93%"}, {"frequency_cm-1": 45, "symmetry": "B1g", "relative_intensity": null, "raman_active": false, "kinetic_energy": "Cs 73%, I 21%"}, {"frequency_cm-1": 45, "symmetry": "E2g", "relative_intensity": null, "raman_active": true, "kinetic_energy": "Cs 84%"}, {"frequency_cm-1": 46, "symmetry": "A2u (∥ c)", "relative_intensity": 0, "raman_active": false, "kinetic_energy": "Cs 82%"}, {"frequency_cm-1": 46, "symmetry": "E1u (⊥ c)", "relative_intensity": 8, "raman_active": false, "kinetic_energy": "I 49%, Cs 47%"}, {"frequency_cm-1": 48, "symmetry": "B1g", "relative_intensity": null, "raman_active": false, "kinetic_energy": "Cs 89%"}, {"frequency_cm-1": 48, "symmetry": "A2g", "relative_intensity": null, "raman_active": false, "kinetic_energy": "I 100%", "motion": "bends Zr₂I₉ groups"}, {"frequency_cm-1": 49, "symmetry": "A2u (∥ c)", "relative_intensity": 10, "raman_active": false, "kinetic_energy": "Cs 87%"}, {"frequency_cm-1": 50, "symmetry": "B1u", "relative_intensity": null, "raman_active": false, "kinetic_energy": "I 100%", "motion": "bends Zr₂I₉ groups"}, {"frequency_cm-1": 62, "symmetry": "E2u", "relative_intensity": null, "raman_active": false, "kinetic_energy": "I 100%", "motion": "bends Zr₂I₉ groups"}, {"frequency_cm-1": 66, "symmetry": "E1g", "relative_intensity": null, "raman_active": true, "kinetic_energy": "I 94%", "motion": "bends Zr₂I₉ groups"}, {"frequency_cm-1": 66, "symmetry": "E2g", "relative_intensity": null, "raman_active": true, "kinetic_energy": "I 89%", "motion": "bends Zr₂I₉ groups"}, {"frequency_cm-1": 67, "symmetry": "E1u (⊥ c)", "relative_intensity": 5, "raman_active": false, "kinetic_energy": "I 89%", "motion": "bends Zr₂I₉ groups"}, {"frequency_cm-1": 71, "symmetry": "A1g", "relative_intensity": null, "raman_active": true, "kinetic_energy": "I 92%", "motion": "bends Zr₂I₉ groups"}, {"frequency_cm-1": 72, "symmetry": "B2u", "relative_intensity": null, "raman_active": false, "kinetic_energy": "I 71%, Cs 27%", "motion": "bends Zr₂I₉ groups"}, {"frequency_cm-1": 77, "symmetry": "E1u (⊥ c)", "relative_intensity": 4, "raman_active": false, "kinetic_energy": "I 92%", "motion": "bends Zr₂I₉ groups"}, {"frequency_cm-1": 78, "symmetry": "E2g", "relative_intensity": null, "raman_active": true, "kinetic_energy": "I 93%", "motion": "bends Zr₂I₉ groups"}, {"frequency_cm-1": 80, "symmetry": "E1g", "relative_intensity": null, "raman_active": true, "kinetic_energy": "I 85%", "motion": "bends Zr₂I₉ groups"}, {"frequency_cm-1": 82, "symmetry": "A2u (∥ c)", "relative_intensity": 5, "raman_active": false, "kinetic_energy": "I 87%", "motion": "bends Zr₂I₉ groups"}, {"frequency_cm-1": 82, "symmetry": "E2u", "relative_intensity": null, "raman_active": false, "kinetic_energy": "I 86%", "motion": "bends Zr₂I₉ groups"}, {"frequency_cm-1": 84, "symmetry": "B1g", "relative_intensity": null, "raman_active": false, "kinetic_energy": "I 88%", "motion": "bends Zr₂I₉ groups"}, {"frequency_cm-1": 94, "symmetry": "E1g", "relative_intensity": null, "raman_active": true, "kinetic_energy": "I 98%", "motion": "stretches Zr–I antisymmetrically"}, {"frequency_cm-1": 95, "symmetry": "E2u", "relative_intensity": null, "raman_active": false, "kinetic_energy": "I 95%", "motion": "stretches Zr–I antisymmetrically"}, {"frequency_cm-1": 102, "symmetry": "B2u", "relative_intensity": null, "raman_active": false, "kinetic_energy": "I 92%", "motion": "bends Zr₂I₉ groups"}, {"frequency_cm-1": 104, "symmetry": "A1g", "relative_intensity": null, "raman_active": true, "kinetic_energy": "I 91%", "motion": "bends Zr₂I₉ groups"}, {"frequency_cm-1": 111, "symmetry": "E2g", "relative_intensity": null, "raman_active": true, "kinetic_energy": "I 100%", "motion": "stretches Zr–I"}, {"frequency_cm-1": 113, "symmetry": "E1u (⊥ c)", "relative_intensity": 0, "raman_active": false, "kinetic_energy": "I 100%", "motion": "stretches Zr–I"}, {"frequency_cm-1": 116, "symmetry": "A2u (∥ c)", "relative_intensity": 2, "raman_active": false, "kinetic_energy": "I 89%", "motion": "stretches Zr–I"}, {"frequency_cm-1": 118, "symmetry": "B1g", "relative_intensity": null, "raman_active": false, "kinetic_energy": "I 91%", "motion": "stretches Zr–I"}, {"frequency_cm-1": 135, "symmetry": "B2u", "relative_intensity": null, "raman_active": false, "kinetic_energy": "I 100%", "motion": "stretches Zr–I symmetrically"}, {"frequency_cm-1": 136, "symmetry": "A1g", "relative_intensity": null, "raman_active": true, "kinetic_energy": "I 100%", "motion": "stretches Zr–I symmetrically"}, {"frequency_cm-1": 168, "symmetry": "A2u (∥ c)", "relative_intensity": 59, "raman_active": false, "kinetic_energy": "Zr 66%, I 34%", "motion": "stretches Zr–I"}, {"frequency_cm-1": 176, "symmetry": "E1g", "relative_intensity": null, "raman_active": true, "kinetic_energy": "Zr 78%, I 22%", "motion": "stretches Zr–I antisymmetrically"}, {"frequency_cm-1": 179, "symmetry": "E2u", "relative_intensity": null, "raman_active": false, "kinetic_energy": "Zr 77%, I 23%", "motion": "stretches Zr–I antisymmetrically"}, {"frequency_cm-1": 180, "symmetry": "E2g", "relative_intensity": null, "raman_active": true, "kinetic_energy": "Zr 71%, I 29%", "motion": "stretches Zr–I"}, {"frequency_cm-1": 183, "symmetry": "E1u (⊥ c)", "relative_intensity": 100, "raman_active": false, "kinetic_energy": "Zr 71%, I 29%", "motion": "stretches Zr–I"}, {"frequency_cm-1": 185, "symmetry": "B1g", "relative_intensity": null, "raman_active": false, "kinetic_energy": "Zr 67%, I 33%", "motion": "stretches Zr–I"}, {"frequency_cm-1": 226, "symmetry": "B2u", "relative_intensity": null, "raman_active": false, "kinetic_energy": "Zr 89%", "motion": "stretches Zr–I symmetrically"}, {"frequency_cm-1": 226, "symmetry": "A1g", "relative_intensity": null, "raman_active": true, "kinetic_energy": "Zr 89%", "motion": "stretches Zr–I symmetrically"}]}, "structure": {"cell": {"a": 8.29, "c": 19.889}, "sites": [["Cs", "2b", 0, 0, 0.25], ["Cs", "4f", "1/3", "2/3", 0.0703], ["Zr", "4f", "1/3", "2/3", 0.6706], ["I", "6h", 0.4937, 0.9874, 0.25], ["I", "12k", 0.1677, 0.3354, 0.5884]], "relaxed_in": "r²SCAN+rVV10", "starting_structure": "a measured one from the Crystallography Open Database"}, "ground_state": {"method": "r²SCAN+rVV10", "program": "dft", "energy_above_hull_meV_per_atom": 0, "magnetic_order": "none"}, "notes_on_the_results": {"notes": ["The Born charges, as means over directions and each element's atoms, are 1.39 for Cs, 3.11 for Zr and −1.16 for I. A line's dipole needn't follow from the mean Born charges, since their principal values run from 0.96 to 1.68 for Cs and from −1.96 to −0.71 for I.", "The lowest vibration at Γ, at 10 cm⁻¹, is too near zero to tell whether the crystal would distort.", "The remaining notes are on the crystal's structure and ground state.", "At its size, the gap in r²SCAN+rVV10 is typically 20 to 40% too narrow, by our tests, and can be under half the real one."]}, "run_times": {"this_property": ["r²SCAN+rVV10 finite-difference Γ-point phonons with their ground state (28 atoms, 50 k-points): 3.1 min on 16 vCPUs (AMD EPYC).", "r²SCAN DFPT permittivity and Born charges with their ground state (28 atoms, 50 k-points, further k-points of its own for the field's response): 2.3 min on 16 vCPUs (Intel Xeon).", "Together these used 87 vCPU-minutes."]}}